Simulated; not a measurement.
{"formula": "Cd(OH)2", "space_group": "P-3m1", "property": "spin–orbit splittings at the band edges", "method": {"name": "r²SCAN with spin–orbit coupling", "program": "dft", "known_error": "In our tests on 11 semiconductors with no atom heavier than tellurium, r²SCAN's split-off energies were typically 5% under the measured ones (in Carrier and Wei, arXiv:cond-mat/0403409), while its gaps are usually too narrow, and its spin splittings have had only one test against measurement (Sakano et al., arXiv:1205.3005)."}, "notes": ["The bands, and so the gap, were made self-consistent with spin–orbit coupling, with no atom moved.", "The crystal has an inversion, which with time reversal keeps every level twofold, so no band's spins are split.", "The remaining notes are on the crystal's structure and ground state.", "The gap of an oxide of Zn, Cd, In or tetravalent Sn in r²SCAN+rVV10 is often half the real one."], "values": {"r²SCAN_gap_without_the_coupling_eV": 2.3, "r²SCAN_gap_with_the_coupling_eV": 2.3, "valence_top_at": "M", "conduction_bottom_at": "Γ", "valence_spin_splitting_meV": 0, "valence_spin_splitting_coefficient_α_eV_Å": 0, "conduction_spin_splitting_meV": 0, "conduction_spin_splitting_coefficient_α_eV_Å": 0}, "measured": ["Measured on Cd(OH)2 (P-3m1): band gap 4.45 eV (nanostructure, 40 nm, optical absorption)."], "structure": {"cell": {"a": 3.502, "c": 4.568}, "sites": [["Cd", "1a", 0, 0, 0], ["O", "2d", "1/3", "2/3", 0.2418], ["H", "2d", "1/3", "2/3", 0.4532]], "relaxed_in": "r²SCAN+rVV10", "starting_structure": "a calculated one from the Materials Project"}, "ground_state": {"method": "r²SCAN+rVV10", "program": "dft", "energy_above_hull_meV_per_atom": 0, "magnetic_order": "none"}, "notes_on_the_results": {"notes": ["Without the coupling, neither edge is a threefold level that lies clear of the other bands, so no split-off energy is given."]}, "run_times": {"this_property": ["r²SCAN single point, 2 runs (5 atoms): 3 s (240 k-points) and 5 s (864 k-points) on 4 vCPUs (AMD EPYC).", "r²SCAN single point with band energies, 2 runs (5 atoms, 240 k-points): 3 s (bands at 8 k-points) and 5 s (bands at 131 k-points) on 4 vCPUs (AMD EPYC).", "r²SCAN+SOC single point with band energies (5 atoms, 240 k-points, with a search for the band edges over many further k-points): 7 s on 4 vCPUs (AMD EPYC).", "Together these used 92 vCPU-seconds."]}}